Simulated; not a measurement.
{"material": "amorphous Sr₀.₈Al₀.₂O₁.₁ on Si₃Ge", "family": "amorphous insulators on silicon, germanium and other cubic channels", "design": {"channel": "Si3Ge", "host": "Sr", "guest": "Al", "share": 0.2, "nitrogen": 0}, "what": "one periodic stack of amorphous Sr₀.₈Al₀.₂O₁.₁ and Si₃Ge(001), with two interfaces", "formula": "Al12Sr48Ge24O82Si64", "method": "A stack is periodic, with two abrupt interfaces on Si₃Ge(001), and has no native oxide, interlayer, hydrogen or fixed charge. The insulator has just enough extra anions to take the electrons of the faces' cut bonds. The channel is an unstrained, ordered cell of eight atoms, and not a random alloy. The insulator was melted and quenched between the faces by the learned potential PET-MAD, with every mass set to 25 u, under restraints that keep the channel whole, its back bonds free of anions, the anions apart and the film unpolarised. Then r²SCAN relaxed it for up to about eight steps at one k-point, with the channel's inner planes held, and lined up the two sides by the potentials at their atoms. The insulator's edges are medians over 6 cells of the glass alone, which PET-MAD quenched and r²SCAN relaxed. They are from PBE0 with 1/ε∞ of exact exchange, in one snapshot of PET-MAD's zero-point and 300 K vibrations. The channel's edges are HSE06's at r²SCAN's lattice, with the valence edge raised as spin–orbit coupling raises r²SCAN's. The code is our DFT code, but for the channel's lattice and spin–orbit shift and the glass's ε∞, which are VASP's.", "check_against_measurements": {"summary": "This method failed its check, against internal photoemission from one group on 12 channels and photoemission from seven groups on silicon. Between channels, a change in the insulator's conduction edge over the channel's valence edge was 0.68 eV off (root mean square), where 0.5 was allowed and predicting no change gives 0.70. A change of insulator was 0.69 eV off for electrons, against 0.64, and 0.87 for holes, against 0.92. Without silica, both were about twice as far off as predicting no change. Against internal photoemission, the conduction edges of insulators other than silica lay 0.5 eV too low on silicon, on average, and 0.5 eV too high on germanium. Barriers for holes were 0.7 eV too high on average, and Al₂O₃'s and HfO₂'s on silicon 0.9 to 2.3 eV too high. Nine of the alloy channels weren't compared, SiGe among them. The channel's gap, which the barrier for electrons subtracts, is unchecked, as are the density, the permittivity and the bonds.", "properties": {}}, "caveats": ["The potential feels no long-range field, and it sets where the ions near the interface end up, and so the interface's dipole. Melting eight pairs again in r²SCAN moved their mean barriers by up to 0.7 eV, and the standard errors leave that out.", "A stack has a gap if r²SCAN gives it over 0.3 eV at its one k-point. The others are averaged in, and the mean is unsound if they are the majority.", "By our own rule, a cell is partly crystallised if its cations' strongest Bragg peak is over half a perfect crystal's. Glassy ones have 0.15 to 0.4 of it, and some lie between.", "The hybrid's gaps of these glasses can miss those of real films by about 2 eV either way. Silica's is 9.9 eV against a measured 8.9 (Afanas'ev and Stesmans, 2000)."], "this_stack": {"electron_barrier_ev": 1.814, "hole_barrier_ev": 2.242, "r2scan_gap_at_one_k_point_ev": 0.756}, "mean_of_all_stacks": {"electron_barrier_ev": 1.481, "hole_barrier_ev": 2.576, "percent_with_a_gap": 100.0}, "partly_crystallised": false, "strongest_bragg_peak_of_the_cations": 0.16, "mean_atom_of_the_channel_faces": {"bonds_to_insulator_anions": 2.062, "bonds_to_insulator_cations": 0.0, "bonds_along_the_face": 0.0, "share_with_under_four_bonds": 0.0}, "largest_force_left_ev_angstrom": 0.438, "quench_ps": 13.8, "structure_from_learned_potential": {"lattice_angstrom": [[10.99, 0.0, 0.0], [0.0, 10.99, 0.0], [0.0, 0.0, 36.121]], "sites_fractional": [["Si", 0.0281, 0.0315, 0.3799], ["Si", 0.2322, 0.2376, 0.3815], ["Si", 0.9891, 0.4873, 0.3784], ["Si", 0.2796, 0.7728, 0.3765], ["Si", 0.4831, 0.985, 0.3796], ["Si", 0.8016, 0.2897, 0.4104], ["Si", 0.5181, 0.5215, 0.3834], ["Si", 0.7302, 0.724, 0.3819], ["Ge", 0.1237, 0.3715, 0.3418], ["Si", 0.3781, 0.1321, 0.3436], ["Ge", 0.1261, 0.8795, 0.342], ["Si", 0.3844, 0.6269, 0.3417], ["Ge", 0.6337, 0.3616, 0.3507], ["Si", 0.872, 0.1442, 0.3488], ["Ge", 0.6291, 0.8743, 0.3434], ["Si", 0.8747, 0.6257, 0.3425], ["Si", 0.9955, 0.2477, 0.3047], ["Ge", 0.2547, 0.0054, 0.3036], ["Si", 0.9989, 0.7507, 0.3046], ["Ge", 0.2527, 0.5022, 0.3046], ["Si", 0.504, 0.2551, 0.3061], ["Ge", 0.7578, 0.0084, 0.3066], ["Si", 0.5036, 0.7517, 0.3035], ["Ge", 0.7456, 0.4949, 0.306], ["Si", 0.1236, 0.1264, 0.2662], ["Si", 0.3764, 0.3736, 0.2662], ["Si", 0.1236, 0.6264, 0.2662], ["Si", 0.3764, 0.8736, 0.2662], ["Si", 0.6236, 0.1264, 0.2662], ["Si", 0.8764, 0.3736, 0.2662], ["Si", 0.6236, 0.6264, 0.2662], ["Si", 0.8764, 0.8736, 0.2662], ["Si", 0.9986, 0.0014, 0.229], ["Si", 0.2514, 0.2486, 0.229], ["Si", 0.9986, 0.5014, 0.229], ["Si", 0.2514, 0.7486, 0.229], ["Si", 0.4986, 0.0014, 0.229], ["Si", 0.7514, 0.2486, 0.229], ["Si", 0.4986, 0.5014, 0.229], ["Si", 0.7514, 0.7486, 0.229], ["Ge", 0.1236, 0.3736, 0.191], ["Si", 0.3764, 0.1264, 0.191], ["Ge", 0.1236, 0.8736, 0.191], ["Si", 0.3764, 0.6264, 0.191], ["Ge", 0.6236, 0.3736, 0.191], ["Si", 0.8764, 0.1264, 0.191], ["Ge", 0.6236, 0.8736, 0.191], ["Si", 0.8764, 0.6264, 0.191], ["Si", 0.9986, 0.2486, 0.1521], ["Ge", 0.2514, 0.0014, 0.1521], ["Si", 0.9986, 0.7486, 0.1521], ["Ge", 0.2514, 0.5014, 0.1521], ["Si", 0.4986, 0.2486, 0.1521], ["Ge", 0.7514, 0.0014, 0.1521], ["Si", 0.4986, 0.7486, 0.1521], ["Ge", 0.7514, 0.5014, 0.1521], ["Si", 0.1236, 0.1264, 0.1141], ["Si", 0.3764, 0.3736, 0.1141], ["Si", 0.1236, 0.6264, 0.1141], ["Si", 0.3764, 0.8736, 0.1141], ["Si", 0.6236, 0.1264, 0.1141], ["Si", 0.8764, 0.3736, 0.1141], ["Si", 0.6236, 0.6264, 0.1141], ["Si", 0.8764, 0.8736, 0.1141], ["Si", 0.0021, 0.9982, 0.0755], ["Si", 0.2542, 0.2461, 0.0757], ["Si", 0.9997, 0.5005, 0.0779], ["Si", 0.2519, 0.7503, 0.0768], ["Si", 0.4966, 0.0041, 0.0768], ["Si", 0.7503, 0.248, 0.0767], ["Si", 0.5007, 0.5003, 0.0757], ["Si", 0.7539, 0.7465, 0.0762], ["Ge", 0.1236, 0.3731, 0.0406], ["Si", 0.3801, 0.1276, 0.0352], ["Ge", 0.1274, 0.8697, 0.036], ["Si", 0.3795, 0.6318, 0.039], ["Ge", 0.622, 0.3684, 0.037], ["Si", 0.8781, 0.1257, 0.039], ["Ge", 0.6229, 0.874, 0.041], ["Si", 0.8824, 0.6233, 0.0384], ["Si", 0.9912, 0.26, 0.0024], ["Ge", 0.2797, 0.9754, 0.9948], ["Si", 0.021, 0.724, 0.9991], ["Ge", 0.2338, 0.5196, 0.0026], ["Si", 0.5204, 0.2306, 0.9954], ["Ge", 0.73, 0.016, 0.0011], ["Si", 0.492, 0.7678, 0.0014], ["Ge", 0.7778, 0.4728, 0.0003], ["Sr", 0.9577, 0.7832, 0.8454], ["Sr", 0.7481, 0.2355, 0.7101], ["O", 0.1022, 0.9447, 0.8842], ["Sr", 0.6376, 0.1211, 0.5986], ["Al", 0.6991, 0.562, 0.8623], ["O", 0.99, 0.9736, 0.4192], ["O", 0.8037, 0.8934, 0.8865], ["Al", 0.9092, 0.8296, 0.5883], ["O", 0.3612, 0.8822, 0.878], ["O", 0.9812, 0.4895, 0.5616], ["O", 0.2417, 0.7185, 0.4162], ["O", 0.8931, 0.359, 0.9857], ["Al", 0.8261, 0.5501, 0.5602], ["O", 0.4644, 0.2656, 0.8192], ["O", 0.5336, 0.9785, 0.6349], ["Sr", 0.5974, 0.8249, 0.5809], ["Al", 0.1318, 0.1544, 0.6775], ["Sr", 0.0173, 0.7583, 0.4197], ["Sr", 0.198, 0.4997, 0.69], ["O", 0.5693, 0.6868, 0.6309], ["O", 0.7494, 0.4828, 0.5981], ["Sr", 0.6635, 0.769, 0.7784], ["Sr", 0.5201, 0.9932, 0.4949], ["O", 0.5442, 0.7592, 0.5065], ["O", 0.9215, 0.7851, 0.6355], ["O", 0.0113, 0.6298, 0.7948], ["Sr", 0.5238, 0.2652, 0.8845], ["O", 0.4601, 0.498, 0.425], ["Sr", 0.0434, 0.0862, 0.5665], ["Sr", 0.8585, 0.0064, 0.6579], ["Sr", 0.918, 0.3628, 0.6251], ["Al", 0.2325, 0.3051, 0.6114], ["O", 0.875, 0.1356, 0.9058], ["Sr", 0.5004, 0.5023, 0.6052], ["O", 0.1824, 0.7099, 0.6553], ["O", 0.3149, 0.6717, 0.4898], ["O", 0.4703, 0.2852, 0.9572], ["Sr", 0.5735, 0.8327, 0.6829], ["O", 0.9798, 0.5602, 0.6712], ["O", 0.8182, 0.7149, 0.5667], ["O", 0.4003, 0.8693, 0.9823], ["Sr", 0.2389, 0.5057, 0.4501], ["Sr", 0.9072, 0.94, 0.7433], ["Sr", 0.5086, 0.5129, 0.9407], ["Al", 0.0273, 0.7185, 0.6668], ["Sr", 0.0477, 0.1406, 0.8542], ["Al", 0.1644, 0.5808, 0.787], ["O", 0.7762, 0.2093, 0.6447], ["O", 0.8808, 0.2018, 0.4375], ["Sr", 0.9301, 0.5074, 0.4715], ["O", 0.7261, 0.7111, 0.7165], ["Al", 0.5661, 0.0358, 0.743], ["O", 0.8544, 0.5989, 0.8725], ["Sr", 0.4556, 0.731, 0.4427], ["Sr", 0.4143, 0.1284, 0.6753], ["O", 0.6245, 0.1308, 0.9862], ["Al", 0.7605, 0.0275, 0.9097], ["O", 0.2714, 0.2897, 0.4217], ["O", 0.103, 0.391, 0.4921], ["O", 0.8858, 0.2066, 0.8124], ["O", 0.7372, 0.5051, 0.9546], ["O", 0.1352, 0.1286, 0.3928], ["O", 0.3795, 0.4592, 0.8876], ["O", 0.2343, 0.6376, 0.7461], ["Sr", 0.4316, 0.6344, 0.8466], ["Sr", 0.3841, 0.0503, 0.8235], ["Sr", 0.7813, 0.717, 0.9308], ["O", 0.9437, 0.2424, 0.532], ["O", 0.4445, 0.9533, 0.7216], ["O", 0.4916, 0.027, 0.5566], ["O", 0.4594, 0.5341, 0.5426], ["O", 0.698, 0.3995, 0.8679], ["Sr", 0.5322, 0.8721, 0.9151], ["O", 0.524, 0.2398, 0.4937], ["Sr", 0.6631, 0.3576, 0.7985], ["O", 0.6186, 0.0655, 0.8907], ["O", 0.0138, 0.8, 0.708], ["Sr", 0.4931, 0.2542, 0.4278], ["Sr", 0.0912, 0.1746, 0.4652], ["O", 0.5734, 0.9849, 0.7893], ["Sr", 0.5777, 0.4621, 0.4924], ["O", 0.9883, 0.7172, 0.4816], ["O", 0.2232, 0.2606, 0.7028], ["O", 0.0549, 0.8527, 0.57], ["Sr", 0.7695, 0.9986, 0.423], ["Sr", 0.7602, 0.2037, 0.4977], ["Al", 0.4147, 0.6803, 0.5278], ["O", 0.2419, 0.0106, 0.9477], ["O", 0.284, 0.4726, 0.9592], ["O", 0.5391, 0.1943, 0.7335], ["O", 0.5355, 0.0306, 0.4195], ["O", 0.2211, 0.0248, 0.6661], ["O", 0.1213, 0.6256, 0.9842], ["Sr", 0.3365, 0.9588, 0.603], ["Sr", 0.3381, 0.2717, 0.7597], ["O", 0.6391, 0.5832, 0.8166], ["Sr", 0.1588, 0.8268, 0.5119], ["O", 0.2854, 0.1351, 0.8823], ["O", 0.7681, 0.5288, 0.5149], ["O", 0.2709, 0.4542, 0.6254], ["O", 0.759, 0.9593, 0.9558], ["Sr", 0.8664, 0.3541, 0.914], ["O", 0.8324, 0.389, 0.7511], ["Sr", 0.7648, 0.6292, 0.6506], ["Sr", 0.2481, 0.2589, 0.9376], ["O", 0.7825, 0.7742, 0.4209], ["O", 0.1033, 0.2328, 0.634], ["O", 0.2267, 0.5884, 0.8331], ["O", 0.0638, 0.1944, 0.9699], ["O", 0.5662, 0.7126, 0.9674], ["O", 0.8792, 0.4071, 0.3976], ["O", 0.9617, 0.7845, 0.9636], ["O", 0.6171, 0.6328, 0.3944], ["Sr", 0.7843, 0.7765, 0.4991], ["O", 0.9927, 0.1213, 0.7021], ["O", 0.6006, 0.652, 0.891], ["O", 0.8383, 0.8718, 0.7994], ["Sr", 0.7439, 0.0405, 0.829], ["O", 0.1529, 0.4178, 0.7812], ["O", 0.7085, 0.0077, 0.7181], ["O", 0.1695, 0.3051, 0.5656], ["O", 0.0763, 0.3684, 0.8827], ["Al", 0.051, 0.3628, 0.5378], ["Sr", 0.3546, 0.2036, 0.5381], ["Sr", 0.1806, 0.6328, 0.5932], ["O", 0.8223, 0.9668, 0.5905], ["O", 0.1897, 0.0573, 0.5149], ["Sr", 0.2613, 0.3495, 0.8396], ["Al", 0.2519, 0.9818, 0.8966], ["Sr", 0.2359, 0.8399, 0.7108], ["Sr", 0.949, 0.4486, 0.8268], ["Sr", 0.9031, 0.5961, 0.7375], ["O", 0.7325, 0.9925, 0.4867], ["O", 0.3458, 0.7619, 0.5645], ["O", 0.6965, 0.3367, 0.4387], ["O", 0.0562, 0.5411, 0.4142], ["Sr", 0.0038, 0.9913, 0.9426], ["O", 0.1999, 0.1533, 0.7986], ["Sr", 0.1817, 0.554, 0.9017], ["O", 0.3838, 0.8762, 0.3901], ["O", 0.3646, 0.2121, 0.6084], ["Sr", 0.0271, 0.2506, 0.7601]]}, "structure_after_r2scan": {"lattice_angstrom": [[10.99, 0.0, 0.0], [0.0, 10.99, 0.0], [0.0, 0.0, 36.121]], "sites_fractional": [["Si", 0.0299, 0.028, 0.3804], ["Si", 0.2337, 0.2332, 0.3804], ["Si", 0.9802, 0.4876, 0.3785], ["Si", 0.2757, 0.7702, 0.3759], ["Si", 0.4785, 0.9825, 0.38], ["Si", 0.8371, 0.273, 0.4092], ["Si", 0.5212, 0.5182, 0.3819], ["Si", 0.7289, 0.7255, 0.3813], ["Ge", 0.1208, 0.372, 0.343], ["Si", 0.3804, 0.1324, 0.3428], ["Ge", 0.1229, 0.8766, 0.3417], ["Si", 0.3841, 0.6263, 0.3419], ["Ge", 0.6317, 0.356, 0.3483], ["Si", 0.8806, 0.1465, 0.3508], ["Ge", 0.6258, 0.8749, 0.3436], ["Si", 0.8723, 0.6268, 0.3417], ["Si", 0.9971, 0.2489, 0.3045], ["Ge", 0.254, 0.0044, 0.3039], ["Si", 0.9977, 0.7496, 0.3039], ["Ge", 0.252, 0.5016, 0.3048], ["Si", 0.5021, 0.2564, 0.3043], ["Ge", 0.7577, 0.0106, 0.3077], ["Si", 0.5026, 0.7509, 0.3032], ["Ge", 0.7426, 0.4942, 0.3053], ["Si", 0.1236, 0.1264, 0.2662], ["Si", 0.3764, 0.3736, 0.2662], ["Si", 0.1236, 0.6264, 0.2662], ["Si", 0.3764, 0.8736, 0.2662], ["Si", 0.6236, 0.1264, 0.2662], ["Si", 0.8764, 0.3736, 0.2662], ["Si", 0.6236, 0.6264, 0.2662], ["Si", 0.8764, 0.8736, 0.2662], ["Si", 0.9986, 0.0014, 0.229], ["Si", 0.2514, 0.2486, 0.229], ["Si", 0.9986, 0.5014, 0.229], ["Si", 0.2514, 0.7486, 0.229], ["Si", 0.4986, 0.0014, 0.229], ["Si", 0.7514, 0.2486, 0.229], ["Si", 0.4986, 0.5014, 0.229], ["Si", 0.7514, 0.7486, 0.229], ["Ge", 0.1236, 0.3736, 0.191], ["Si", 0.3764, 0.1264, 0.191], ["Ge", 0.1236, 0.8736, 0.191], ["Si", 0.3764, 0.6264, 0.191], ["Ge", 0.6236, 0.3736, 0.191], ["Si", 0.8764, 0.1264, 0.191], ["Ge", 0.6236, 0.8736, 0.191], ["Si", 0.8764, 0.6264, 0.191], ["Si", 0.9986, 0.2486, 0.1521], ["Ge", 0.2514, 0.0014, 0.1521], ["Si", 0.9986, 0.7486, 0.1521], ["Ge", 0.2514, 0.5014, 0.1521], ["Si", 0.4986, 0.2486, 0.1521], ["Ge", 0.7514, 0.0014, 0.1521], ["Si", 0.4986, 0.7486, 0.1521], ["Ge", 0.7514, 0.5014, 0.1521], ["Si", 0.1236, 0.1264, 0.1141], ["Si", 0.3764, 0.3736, 0.1141], ["Si", 0.1236, 0.6264, 0.1141], ["Si", 0.3764, 0.8736, 0.1141], ["Si", 0.6236, 0.1264, 0.1141], ["Si", 0.8764, 0.3736, 0.1141], ["Si", 0.6236, 0.6264, 0.1141], ["Si", 0.8764, 0.8736, 0.1141], ["Si", 0.0016, 0.9985, 0.0755], ["Si", 0.2531, 0.2466, 0.0759], ["Si", 0.9988, 0.5007, 0.0777], ["Si", 0.2508, 0.7506, 0.0768], ["Si", 0.497, 0.0037, 0.0767], ["Si", 0.7497, 0.2483, 0.0767], ["Si", 0.5004, 0.5, 0.0758], ["Si", 0.7538, 0.7463, 0.0764], ["Ge", 0.122, 0.3722, 0.0404], ["Si", 0.3783, 0.1276, 0.0354], ["Ge", 0.1244, 0.8692, 0.0357], ["Si", 0.3775, 0.6296, 0.0391], ["Ge", 0.6212, 0.3687, 0.0369], ["Si", 0.8773, 0.1258, 0.0389], ["Ge", 0.624, 0.8737, 0.041], ["Si", 0.8798, 0.6228, 0.0379], ["Si", 0.9895, 0.2603, 0.0019], ["Ge", 0.2779, 0.9744, 0.9956], ["Si", 0.0183, 0.7233, 0.9986], ["Ge", 0.2304, 0.519, 0.0026], ["Si", 0.5196, 0.2294, 0.996], ["Ge", 0.7294, 0.0169, 0.0011], ["Si", 0.4906, 0.7671, 0.0024], ["Ge", 0.7762, 0.4718, 0.9996], ["Sr", 0.9491, 0.7802, 0.8453], ["Sr", 0.7563, 0.2302, 0.7128], ["O", 0.1002, 0.9429, 0.8839], ["Sr", 0.627, 0.1001, 0.6026], ["Al", 0.6904, 0.5637, 0.8616], ["O", 0.9846, 0.9746, 0.4197], ["O", 0.7981, 0.8923, 0.8862], ["Al", 0.8949, 0.8218, 0.5893], ["O", 0.3591, 0.8765, 0.8792], ["O", 0.9842, 0.4953, 0.56], ["O", 0.2389, 0.7144, 0.4157], ["O", 0.8921, 0.3596, 0.9848], ["Al", 0.8247, 0.5441, 0.5589], ["O", 0.4594, 0.2657, 0.8189], ["O", 0.511, 0.9558, 0.6353], ["Sr", 0.5944, 0.8074, 0.582], ["Al", 0.1243, 0.154, 0.6763], ["Sr", 0.0141, 0.7575, 0.42], ["Sr", 0.1882, 0.5055, 0.6948], ["O", 0.5647, 0.6674, 0.6308], ["O", 0.7495, 0.471, 0.5959], ["Sr", 0.6377, 0.7673, 0.7746], ["Sr", 0.5236, 0.9931, 0.4967], ["O", 0.5362, 0.7605, 0.5074], ["O", 0.9166, 0.7658, 0.6348], ["O", 0.0135, 0.6286, 0.7961], ["Sr", 0.5233, 0.2679, 0.8837], ["O", 0.467, 0.491, 0.4241], ["Sr", 0.0548, 0.0832, 0.5689], ["Sr", 0.8516, 0.9811, 0.6645], ["Sr", 0.8986, 0.3219, 0.6145], ["Al", 0.2314, 0.3103, 0.6137], ["O", 0.8729, 0.1359, 0.9035], ["Sr", 0.4901, 0.4823, 0.6078], ["O", 0.1728, 0.7148, 0.6592], ["O", 0.3173, 0.6569, 0.4885], ["O", 0.4715, 0.2854, 0.9577], ["Sr", 0.5411, 0.8037, 0.6822], ["O", 0.974, 0.57, 0.6813], ["O", 0.8105, 0.7073, 0.5649], ["O", 0.3988, 0.8688, 0.9834], ["Sr", 0.2382, 0.5003, 0.4478], ["Sr", 0.9104, 0.9663, 0.7532], ["Sr", 0.5018, 0.5136, 0.942], ["Al", 0.0173, 0.7228, 0.6708], ["Sr", 0.0463, 0.1352, 0.8524], ["Al", 0.167, 0.5857, 0.7869], ["O", 0.7617, 0.1962, 0.6474], ["O", 0.9293, 0.2349, 0.4424], ["Sr", 0.9381, 0.4984, 0.4728], ["O", 0.6943, 0.685, 0.7143], ["Al", 0.5628, 0.0341, 0.7424], ["O", 0.846, 0.5999, 0.8716], ["Sr", 0.4538, 0.7285, 0.4421], ["Sr", 0.408, 0.1218, 0.6747], ["O", 0.6212, 0.1278, 0.9858], ["Al", 0.7585, 0.0283, 0.9089], ["O", 0.274, 0.2852, 0.4208], ["O", 0.108, 0.3794, 0.494], ["O", 0.9016, 0.1396, 0.8016], ["O", 0.7327, 0.5022, 0.9539], ["O", 0.1444, 0.1181, 0.3923], ["O", 0.3748, 0.4545, 0.8884], ["O", 0.2328, 0.6582, 0.7479], ["Sr", 0.4229, 0.6507, 0.85], ["Sr", 0.3804, 0.0515, 0.8241], ["Sr", 0.776, 0.7153, 0.9308], ["O", 0.9388, 0.2478, 0.5439], ["O", 0.4392, 0.9541, 0.7211], ["O", 0.4819, 0.0233, 0.5578], ["O", 0.4603, 0.5407, 0.5466], ["O", 0.6992, 0.3991, 0.8634], ["Sr", 0.5278, 0.8793, 0.9181], ["O", 0.5294, 0.246, 0.4951], ["Sr", 0.639, 0.3753, 0.7962], ["O", 0.6155, 0.0666, 0.8908], ["O", 0.9913, 0.8261, 0.707], ["Sr", 0.4971, 0.2503, 0.4277], ["Sr", 0.1207, 0.171, 0.4646], ["O", 0.5616, 0.9828, 0.7889], ["Sr", 0.5671, 0.467, 0.4961], ["O", 0.9869, 0.7131, 0.4817], ["O", 0.2183, 0.2547, 0.7025], ["O", 0.0364, 0.8585, 0.5697], ["Sr", 0.7612, 0.0026, 0.4236], ["Sr", 0.7728, 0.2085, 0.4979], ["Al", 0.406, 0.6785, 0.5283], ["O", 0.2403, 0.0072, 0.9482], ["O", 0.2784, 0.4691, 0.9592], ["O", 0.5399, 0.1938, 0.7328], ["O", 0.528, 0.0221, 0.4209], ["O", 0.2119, 0.024, 0.6639], ["O", 0.1182, 0.6241, 0.9839], ["Sr", 0.3252, 0.9455, 0.6019], ["Sr", 0.3391, 0.2669, 0.7581], ["O", 0.6208, 0.5901, 0.8171], ["Sr", 0.1534, 0.8194, 0.5142], ["O", 0.2849, 0.1306, 0.8827], ["O", 0.7677, 0.5158, 0.5134], ["O", 0.2609, 0.459, 0.6292], ["O", 0.7603, 0.9627, 0.9555], ["Sr", 0.8641, 0.353, 0.913], ["O", 0.8348, 0.394, 0.7612], ["Sr", 0.7624, 0.6065, 0.652], ["Sr", 0.2524, 0.2538, 0.9384], ["O", 0.7784, 0.7782, 0.4206], ["O", 0.1007, 0.2301, 0.6325], ["O", 0.2273, 0.5861, 0.8332], ["O", 0.0612, 0.1961, 0.9687], ["O", 0.5646, 0.7139, 0.9679], ["O", 0.8623, 0.4142, 0.3968], ["O", 0.9598, 0.7828, 0.9626], ["O", 0.6208, 0.6282, 0.3935], ["Sr", 0.7856, 0.7759, 0.4988], ["O", 0.9854, 0.1278, 0.7015], ["O", 0.5954, 0.6476, 0.8925], ["O", 0.8191, 0.8447, 0.7974], ["Sr", 0.7338, 0.0234, 0.8283], ["O", 0.1685, 0.4249, 0.7758], ["O", 0.7097, 0.0037, 0.7214], ["O", 0.1782, 0.3103, 0.5669], ["O", 0.066, 0.3668, 0.8782], ["Al", 0.0557, 0.3627, 0.5401], ["Sr", 0.3611, 0.2043, 0.5413], ["Sr", 0.1643, 0.6294, 0.5972], ["O", 0.7929, 0.9451, 0.5957], ["O", 0.1967, 0.053, 0.5182], ["Sr", 0.2598, 0.3538, 0.8381], ["Al", 0.2494, 0.9782, 0.897], ["Sr", 0.2218, 0.8525, 0.7121], ["Sr", 0.9363, 0.4534, 0.8252], ["Sr", 0.8848, 0.6125, 0.7422], ["O", 0.7369, 0.9958, 0.4875], ["O", 0.3214, 0.7583, 0.5622], ["O", 0.7084, 0.2638, 0.4306], ["O", 0.0493, 0.5388, 0.4146], ["Sr", 0.0015, 0.9908, 0.9423], ["O", 0.202, 0.1563, 0.7979], ["Sr", 0.1752, 0.5464, 0.9013], ["O", 0.376, 0.8764, 0.3896], ["O", 0.3725, 0.2293, 0.6111], ["Sr", 0.0355, 0.2548, 0.7584]]}, "definitions": "The barrier for holes is the channel's valence edge less the insulator's, and that for electrons is the insulator's conduction edge less the channel's. By our own rule, the glass's valence edge passes over one filled level for every 20 anions, which in oxides usually puts it 0.2 to 0.7 eV under the highest, and with nitrogen can put it further. Its conduction edge passes over up to as many empty levels that are spread over fewer than ten atoms.", "run_times": ["r²SCAN and HSE06 on the channel's crystal in our DFT code (8 atoms): 120 s on 16 vCPUs (Intel Xeon).", "melt, quench and vibrations of the glass with PET-MAD, 6 runs (105 atoms): 1,555 to 2,218 s each on 4 vCPUs (AMD EPYC).", "r²SCAN relaxation of the glass in our DFT code, 6 runs (105 atoms): 125 to 516 s each on 16 vCPUs (AMD EPYC, Intel Xeon).", "levels of the glass in our DFT code, once with HSE06 and twice with dielectric-dependent PBE0, 6 runs (105 atoms): 268 to 539 s each on 16 vCPUs (AMD EPYC, Intel Xeon).", "melt and quench of the insulator on the channel with PET-MAD, 10 runs (230 atoms): 908 to 1,190 s each on 16 vCPUs (AMD EPYC, Intel Xeon).", "r²SCAN relaxation of the stack in our DFT code, 10 runs (230 atoms): 244 to 304 s each on 16 vCPUs (AMD EPYC, Intel Xeon)."]}